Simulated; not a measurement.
{"formula": "Ni2Cu", "space_group": "I4/mmm", "property": "Bader charges", "method": {"name": "r²SCAN, with Bader's analysis of the density", "program": "our DFT code", "known_error": "In our tests on over 100 crystals, our DFT code's and VASP's mean charges of an element differed by 0.01 e in the median, and by about 0.3 e at most, in perchlorates, where our DFT code's match a calculation with all the electrons."}, "notes": ["A Bader charge is not an oxidation state: in a salt it's usually smaller, and in an alloy it also counts how the atoms share the space.", "Our own script averages the atoms' charges, and gives any maximum of the density on a bond between two like atoms of a non-metal or metalloid to those atoms.", "Electrons between the atoms, as in an electride, count as an atom's unless the density has a maximum there.", "The remaining notes are on the crystal's structure and ground state.", "r²SCAN can give a metal moments that are too large, or that the real one lacks, and can choose the wrong order."], "caution": "The crystal's structure or ground state is in some doubt; see the notes after the results.", "structure": {"cell": {"a": 2.479, "c": 10.564}, "sites": [["Ni", "4e", 0, 0, 0.3289], ["Cu", "2a", 0, 0, 0]], "relaxed_in": "r²SCAN", "starting_structure": "a calculated one from the Alexandria database"}, "values": {"mean_charges_e": {"Ni": -0.01, "Cu": 0.01}, "mean_basin_volumes_Å3": {"Ni": 10.8, "Cu": 10.9}}, "ground_state": {"method": "r²SCAN", "program": "our DFT code", "energy_above_hull_meV_per_atom": 43, "magnetic_order": "antiferromagnetic"}, "notes_on_the_results": {"notes": ["The remaining notes are on the crystal's structure and ground state.", "Another structure of this formula, one from Alexandria in space group P-3m1, lies 6 meV per atom below the crystal."]}, "run_times": {"this_property": ["Our DFT code, r²SCAN single point with Bader charges (6 atoms, 3,200 k-points, spin-polarised): 37 s on 16 vCPUs (Intel Xeon)."]}}